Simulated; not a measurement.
{"formula": "W3Te2Se4", "space_group": "P-6m2", "property": "doping limits", "method": {"name": "r²SCAN+rVV10 supercells of the charged native defects, at one k-point, corrected for their size, and set against HSE06's band edges", "program": "VASP 6.6.1, with our DFT code for the band edges and the permittivity, and pydefect 0.10.1 for the correction", "known_error": "Where two crystals' limits differed by 0.75 eV or more, the one with the lower value had reached the higher measured carrier density in 26 of 26 p-type pairs, mostly against three oxides, and 36 of 47 n-type ones, and in wide gaps the limits can be too hopeful by 0.7 eV or more."}, "notes": ["The limits are from vacancies of W, Te and Se; interstitial W, Te and Se; the antisites Se on W, Te on W, W on Se and W on Te. Net charges are in brackets, with any spin. With its electrons paired, each is taken at its usual charges, or, if it has none, at growing charges of both signs, up to one that is too great for it, and beyond 4 only as far as its ions' full charges lead. Unpaired electrons are tried where one of those states has a level for them. A listed state needn't be the defect's stable one anywhere in the gap, and at a high charge may include carriers that the host traps beside it. The supercell has 81 atoms, and its images lie 10.1 Å apart. There, at one mean-value k-point, away from Γ, VASP relaxed 106 defect structures with PBEsol, and then, with r²SCAN+rVV10, each defect's best at each charge that it held. A relaxation stops, often at its first step in the second functional, once it is predicted to gain under 4 meV more in the first or 8 meV in the second, and that gain is counted. One that runs out of steps may have up to 50 meV left. The size correction (after Kumagai and Oba) uses a static permittivity of 6.0 to 16.1 by axis.", "A limit is the Fermi level at which the first of these native defects costs nothing, and says nothing of whether a dopant dissolves or is shallow.", "The remaining notes are on the crystal's structure and ground state.", "Without spin–orbit coupling, a narrow gap in r²SCAN+rVV10 of a compound of Sb, Te, Hg or Tl can be too wide as well as too narrow.", "With spin–orbit coupling a gap in r²SCAN+rVV10 is usually too narrow, so it needn't be nearer the real one than the gap without."], "caution": "Some of these results are doubtful; see the notes after them.", "values": {"host_band_gap_eV": 1.09, "p_type_limit_above_valence_band_eV": -1.66, "n_type_limit_below_conduction_band_eV": -0.65, "growth_for_these_limits": "the best for each doping", "are_only_lower_bounds": true}, "structure": {"cell": {"a": 3.373, "c": 20.91}, "sites": [["W", "1a", 0, 0, 0], ["W", "2h", "1/3", "2/3", 0.3295], ["Te", "2h", "1/3", "2/3", 0.0893], ["Se", "2g", 0, 0, 0.251], ["Se", "2g", 0, 0, 0.4079]], "relaxed_in": "r²SCAN+rVV10", "starting_structure": "a calculated one from the Alexandria database"}, "ground_state": {"method": "r²SCAN+rVV10", "program": "our DFT code", "energy_above_hull_meV_per_atom": 50, "magnetic_order": "none"}, "notes_on_the_results": {"notes": ["Aligned by the mean electrostatic potential, HSE06's valence-band top lies 0.15 eV below r²SCAN+rVV10's, and its conduction-band bottom 0.14 eV above r²SCAN+rVV10's, whose gap is 0.80 eV with the supercell's settings. These values leave out spin–orbit coupling, which narrows the ground state's gap by 0.24 eV. The chemical potentials are bounded by the crystal's competing phases, calculated in our DFT code with r²SCAN+rVV10 at 0 K. Any lower form of its own formula is ignored. These energies put the crystal 50 meV per atom above its competing phases of other formulas, so it is taken as level with them, which narrows the chemical potentials' range or fixes them.", "p-type limit: −1.66 eV, counted from the valence-band top into the gap, and so inside the band. Only with the Fermi level there would Se on W (2+) and interstitial W (3+, spin 1/2) cost nothing. This is with chemical potentials, counted from the elements at 0 K, of −0.19 eV for W, −0.08 eV for Te and −0.82 eV for Se, in equilibrium with solid WSe₂ from the Materials Project and solid WTe₂ from the Materials Project.", "In that growth, with the Fermi level at the valence-band top, the formation energies, in the order in which the donors would pin it, are 3.31 eV for Se on W (2+), 4.97 eV for interstitial W (3+, spin 1/2), 3.76 eV for W on Te (2+), 4.86 eV for W on Se (2+), 5.45 eV for interstitial W (2+), 3.56 eV for Se on W (+, spin 1/2), 3.78 eV for W on Te (+, spin 1/2), 3.85 eV for Te on W (+, spin 3/2), 5.00 eV for W on Se (+, spin 1/2) and 6.06 eV for interstitial W (+, spin 3/2). Se on W (2+) has 5 Te at 2.68 to 2.98 Å and 2 W at 2.74 Å, where W had 6 Te at 2.70 Å (of which 1 Te is now 3.57 Å away), and lies 0.9 Å off the site.", "n-type limit: −0.65 eV, counted from the conduction-band bottom into the gap, and so inside the band. Only with the Fermi level there would the W vacancy (4−) cost nothing. This is with chemical potentials, counted from the elements at 0 K, of 0.00 eV for W, −0.17 eV for Te and −0.92 eV for Se, in equilibrium with elemental W, solid WSe₂ from the Materials Project and solid WTe₂ from the Materials Project.", "In that growth, with the Fermi level at the conduction-band bottom, the formation energies, in the order in which the acceptors would pin it, are 2.62 eV for the W vacancy (4−), 2.10 eV for the W vacancy (2−), 3.23 eV for the W vacancy (3−, spin 1/2), 2.37 eV for the Se vacancy (2−), 2.39 eV for interstitial Se (2−), 2.45 eV for interstitial Te (2−), 1.83 eV for the Te vacancy (−, spin 1/2), 3.88 eV for Se on W (2−), 4.05 eV for Te on W (2−), 2.05 eV for the W vacancy (−, spin 1/2), 4.71 eV for W on Te (2−), 2.39 eV for the Se vacancy (−, spin 1/2), 4.97 eV for W on Se (2−), 3.00 eV for interstitial Te (−, spin 1/2), 3.04 eV for interstitial Se (−, spin 1/2), 4.09 eV for Se on W (−, spin 1/2), 4.25 eV for Te on W (−, spin 1/2), 4.64 eV for W on Te (−, spin 1/2) and 4.78 eV for W on Se (−, spin 1/2). Where a defect costs more at a greater charge, by these energies it never takes that charge with the Fermi level in the gap. Around the W vacancy (4−), its 6 nearest Se (at first 2.55 Å away) move by under 0.05 Å on average.", "The Se vacancy (2+), the Se vacancy (+), the Te vacancy (2+), the Te vacancy (+), interstitial W (4+), Se on W (4+), Se on W (3+), Te on W (2+), W on Se (4+), W on Se (3+), W on Te (4+) and W on Te (3+) are left out, since each doesn't hold that charge here, and takes electrons from the valence band or from distant atoms. The Te vacancy (2−), Se on W (4−), Se on W (3−), Te on W (4−), Te on W (3−), W on Se (4−), W on Se (3−), W on Te (4−) and W on Te (3−) are left out, since each doesn't hold that charge here, and gives electrons to the conduction band or to distant atoms. Whether a defect holds a charge was tested only in PBEsol or r²SCAN, so a state that is left out might be held with the Fermi level between r²SCAN's band edge and HSE06's. Both limits lie beyond r²SCAN's own band edges, so such a state could pin the Fermi level sooner. One of the runs for W on Se (4+) gave no usable energy, so a cheaper form may have been missed. A hole or an electron in a wide orbital that is made of a band's own states is taken to move with that band's edge from r²SCAN to HSE06. The formation energies above include that change, which is 0.59 eV for W on Te (2+), 0.14 eV for the Te vacancy (−, spin 1/2), 0.29 eV for the W vacancy (2−), 0.29 eV for W on Se (2−), 0.58 eV for W on Te (2−) and 0.43 eV for W on Te (−, spin 1/2). Far inside a band, a charge state that wasn't calculated can form first. So may one that the defect doesn't hold at the band's edge. Such a limit can therefore be too hopeful, by up to about 1 eV.", "A separate study of Se on Te found a state at a charge of +1 that isn't counted here. In the same growth it would put the p-type limit at 0.00 eV, so the one that is given may be too hopeful.", "A separate study of Te on Se found a state at a charge of −1 that isn't counted here. In the same growth it would put the n-type limit at −0.29 eV, so the one that is given may be too hopeful."]}, "run_times": {"this_property": ["Our DFT code, r²SCAN single point, 2 runs (9 atoms): 12 s (98 k-points) and 16 s (242 k-points) on 4 vCPUs (AMD EPYC).", "Our DFT code, r²SCAN single point with band energies, 2 runs (9 atoms, 98 k-points): 12 s (bands at 6 k-points) and 16 s (bands at 39 k-points) on 4 vCPUs (AMD EPYC).", "Our DFT code, HSE06 single point with band energies (9 atoms, 128 k-points, bands at 3 k-points): 1.8 min on 16 vCPUs (AMD EPYC).", "Our DFT code, r²SCAN single point with band energies (9 atoms, 162 k-points, bands at 4 k-points): 12 s on 4 vCPUs (AMD EPYC).", "Our DFT code, r²SCAN DFPT Γ-point phonons, permittivity and Born charges with their ground state (9 atoms, 242 k-points, further k-points of its own for the field's response): 75 s on 16 vCPUs (AMD EPYC).", "pydefect, finite-size charge corrections, 140 runs: 2 to 4 s each on 4 vCPUs, summing to 6.9 min.", "Its runs, timed or not, include those on the perfect crystal, and any on an element, but not those behind its hull of competing phases."]}}